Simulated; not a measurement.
{"material": "amorphous SiO₂/largely crystalline HfO₂ with an oxide layer of 75% Mg and 25% Li", "family": "dipole layers between amorphous silica and largely crystalline hafnia", "design": {"dopant": "Mg", "codopant": "Li", "share": 25}, "added_cations_1e14_per_cm2": {"Li": 1.81, "Mg": 5.44}, "method": "Learned potentials made this structure. NEP89 quenched the two films, and PET-MAD relaxed them, and then, with every mass set to 25 u, melted the middle of the stack at 5000 K, held it at 3200 K for 4.5 ps, cooled it to 1400 K in 9 ps and then to 100 K, and relaxed it. r²SCAN at 500 eV (PAW, Γ point, dipole correction) then relaxed it for up to 12 steps, towards 0.12 eV/Å. Atoms tagged 0 stayed where the potentials put them, and those tagged 2 moved as one body. The undoped stacks' and crystalline oxides' values were calculated beforehand in the DFT code, with the same PAW files. A threshold shift is the vacuum step of a blank, which is the same stack with a layer of HfO₂, less this stack's.", "check_against_measurements": "This method missed its check: for six elements, differences between mean shifts were 0.32 V off, where 0.25 was allowed and predicting no change gives 0.44. That supports a large change's direction, and not its size. The other quantities are unchecked. No measured shift was compared for Li.", "limits": "There is no silicon channel, gate metal or fixed charge, and the layer was put at the interface by hand. The potentials have no explicit long-range electrostatics. PET-MAD's energies favour large dipoles more than r²SCAN's do, so it probably exaggerates differences between layers. The slab's free faces can set its gap. The melt's height is fixed by an assumed volume for each oxide, which the added thickness mostly repeats.", "note": "This is one small glass. Its step scatters from glass to glass by 0.6 to 1.2 V, depending on the layer, so only the mean of many is a prediction. A state's shares are as the DFT code divides it among the atoms, and another division would give other shares.", "zero_of_the_shifts": "The blank only adds HfO₂ to HfO₂, which should shift nothing, yet its vacuum step lies 0.26 ± 0.05 V from that of the stack with no layer, for an unknown cause. So the zero of these shifts is unsure by about that much, and those from the blank were mostly more negative than the measured ones.", "threshold_shift_of_all_cells_V": {"mean": -0.521, "standard_error": 0.086, "cells": 126, "mean_from_the_stack_with_no_layer": -0.262}, "r2SCAN": {"vacuum_step_hafnia_less_silica_eV": 0.498, "slab_gap_eV": 3.558, "highest_filled_state_shares": {"Si": 0.0, "O": 0.95, "Hf": 0.05, "Mg": 0.0, "Li": 0.0}, "lowest_empty_state_shares": {"Si": 0.15, "O": 0.62, "Hf": 0.16, "Mg": 0.04, "Li": 0.03}, "threshold_shift_V": -1.971, "largest_force_left_eV_per_angstrom": 0.062, "dopants": {"Li": {"effective_coordination_number": 2.6, "oxygen_bond_angstrom": 1.979, "share_of_its_oxygens_on_Si": 0.71, "share_of_its_oxygens_on_Hf": 0.29}, "Mg": {"effective_coordination_number": 3.95, "oxygen_bond_angstrom": 2.009, "share_of_its_oxygens_on_Si": 0.67, "share_of_its_oxygens_on_Hf": 0.62}}, "Si_O_Si_bridges": 39, "oxygens_on_one_Si": 18, "O_O_bonds": 0}, "structure_from_the_learned_potentials": {"cell_angstrom": [10.5, 10.5, 28.0], "elements": "Si Si O O O O O Si O O Si O O O Si O O O Si O O Si Si O O O O Si O O O O Si O Si O Si O Si O O O O O Si O Si Si Si O O Si Si O O O O O O Si O O O O O Si O Si Si O Si O O O O Hf O Hf Hf Hf O O O O O O Hf Hf Hf O O O Hf Hf Hf O O O O O Hf O O O O Hf Hf O O Hf O Hf O O O Hf Hf O O O Hf Hf O O Hf O Hf Hf O Hf O Hf O O O O O O O O O O O O Mg Li O Mg Li O O Mg O Mg Mg O Mg O O", "tags": "000111010100000011001001000110110001111011011111100000000101101100010110222122122112112112122112112122221111222212121212121111222122111111112222111111111111111", "positions_angstrom": [[7.484, 8.54, 6.319], [7.099, 0.85, 6.308], [1.597, 6.34, 5.977], [7.53, 10.152, 14.2], [6.022, 2.585, 11.057], [6.7, 7.915, 12.817], [4.735, 9.194, 8.986], [2.058, 7.92, 11.459], [6.748, 2.186, 5.441], [8.145, 9.98, 11.818], [2.865, 2.581, 6.444], [6.34, 3.605, 7.552], [8.898, 7.745, 6.366], [1.711, 3.65, 6.007], [1.023, 4.974, 6.618], [5.766, 0.5, 7.207], [7.559, 4.155, 17.179], [9.393, 2.93, 11.17], [5.43, 6.338, 6.083], [4.28, 2.982, 5.804], [6.376, 4.819, 9.908], [6.027, 9.98, 8.458], [9.657, 0.68, 8.138], [9.38, 5.44, 10.351], [5.428, 6.012, 7.698], [2.886, 7.628, 7.934], [1.308, 4.886, 8.22], [7.464, 3.866, 15.578], [0.684, 7.221, 10.897], [9.919, 5.189, 6.426], [6.851, 10.355, 9.829], [10.175, 4.888, 12.809], [6.574, 5.019, 8.334], [10.076, 2.051, 8.932], [5.82, 3.424, 6.011], [1.445, 3.233, 10.216], [7.845, 8.945, 13.136], [4.929, 5.796, 17.514], [4.113, 0.281, 13.511], [6.456, 7.503, 5.653], [3.343, 6.964, 11.595], [7.67, 4.568, 12.177], [7.07, 8.876, 7.867], [2.572, 4.608, 13.325], [6.259, 4.136, 11.441], [5.085, 4.78, 12.36], [9.208, 4.454, 11.63], [1.038, 1.174, 13.146], [8.274, 9.513, 10.267], [3.097, 2.569, 8.043], [2.08, 8.963, 5.848], [1.762, 10.338, 6.678], [2.645, 7.499, 6.329], [8.332, 1.097, 7.328], [2.472, 10.2, 8.122], [7.482, 9.965, 5.507], [10.321, 6.966, 8.377], [2.451, 8.974, 10.288], [4.007, 6.961, 5.64], [9.909, 6.918, 9.972], [0.706, 1.171, 11.529], [2.395, 1.121, 5.923], [9.429, 10.116, 9.323], [3.603, 4.425, 9.739], [0.201, 0.15, 7.007], [9.241, 6.435, 7.256], [7.943, 5.784, 7.947], [0.17, 2.271, 10.453], [3.154, 8.936, 8.856], [1.759, 8.554, 12.908], [2.345, 3.826, 8.996], [5.884, 4.93, 5.355], [5.627, 4.245, 20.629], [5.629, 7.746, 20.622], [8.154, 0.752, 20.823], [5.894, 4.312, 18.434], [8.151, 7.75, 20.82], [4.37, 0.745, 22.206], [7.18, 0.692, 18.445], [9.62, 4.248, 22.218], [2.9, 7.742, 20.813], [0.36, 6.394, 14.718], [3.816, 8.183, 17.772], [0.38, 0.758, 20.624], [8.649, 4.863, 15.117], [2.029, 5.913, 18.753], [4.372, 4.243, 22.211], [6.183, 0.715, 15.399], [0.991, 4.445, 14.607], [5.66, 2.497, 22.586], [5.282, 1.445, 13.661], [0.376, 4.246, 20.635], [9.62, 7.748, 22.207], [4.275, 5.01, 14.446], [1.755, 7.774, 17.984], [3.221, 2.491, 22.64], [5.96, 4.129, 15.07], [0.094, 1.358, 16.686], [0.412, 9.5, 22.569], [4.326, 6.946, 14.452], [1.788, 9.496, 21.102], [0.378, 7.744, 20.624], [2.904, 0.748, 20.815], [3.221, 9.493, 22.627], [6.955, 2.533, 19.066], [8.714, 8.67, 17.474], [2.306, 4.144, 17.799], [6.901, 6.004, 19.082], [8.47, 6.003, 22.639], [9.624, 0.749, 22.209], [5.631, 0.756, 20.627], [1.784, 2.496, 21.114], [7.771, 2.263, 15.188], [5.66, 9.496, 22.573], [2.86, 4.437, 15.809], [7.036, 5.998, 21.111], [0.52, 0.756, 18.52], [8.152, 4.249, 20.832], [0.541, 4.292, 16.664], [3.222, 5.998, 22.637], [5.676, 7.476, 18.329], [7.039, 9.5, 21.11], [4.445, 9.998, 14.943], [4.127, 3.333, 18.208], [0.543, 8.362, 14.498], [1.629, 2.438, 18.866], [4.369, 7.743, 22.201], [1.784, 5.993, 21.114], [8.473, 9.499, 22.638], [9.408, 0.794, 15.304], [0.41, 6.0, 22.585], [7.036, 2.499, 21.116], [9.765, 9.3, 15.875], [1.869, 8.283, 16.044], [1.583, 9.6, 18.846], [9.221, 10.367, 18.604], [7.046, 7.803, 16.885], [6.867, 9.301, 18.972], [10.083, 7.225, 17.664], [7.837, 0.187, 16.603], [8.472, 2.498, 22.645], [5.66, 5.997, 22.578], [0.412, 2.495, 22.588], [2.9, 4.244, 20.829], [9.017, 6.16, 13.786], [4.953, 3.065, 9.43], [2.626, 0.911, 13.388], [6.156, 0.785, 11.788], [4.267, 1.53, 18.676], [8.626, 7.932, 10.25], [0.151, 10.49, 13.847], [3.829, 8.295, 15.775], [5.528, 0.927, 17.265], [3.296, 5.036, 11.549], [9.408, 5.337, 17.013], [0.48, 2.447, 14.014], [4.794, 7.862, 12.695], [4.647, 9.909, 12.263], [9.177, 8.08, 13.487]]}, "structure_after_r2SCAN": {"cell_angstrom": [10.5, 10.5, 28.0], "elements": "Si Si O O O O O Si O O Si O O O Si O O O Si O O Si Si O O O O Si O O O O Si O Si O Si O Si O O O O O Si O Si Si Si O O Si Si O O O O O O Si O O O O O Si O Si Si O Si O O O O Hf O Hf Hf Hf O O O O O O Hf Hf Hf O O O Hf Hf Hf O O O O O Hf O O O O Hf Hf O O Hf O Hf O O O Hf Hf O O O Hf Hf O O Hf O Hf Hf O Hf O Hf O O O O O O O O O O O O Mg Li O Mg Li O O Mg O Mg Mg O Mg O O", "tags": "000111010100000011001001000110110001111011011111100000000101101100010110222122122112112112122112112122221111222212121212121111222122111111112222111111111111111", "positions_angstrom": [[7.484, 8.54, 6.319], [7.099, 0.85, 6.308], [1.597, 6.34, 5.977], [7.526, 10.189, 14.138], [6.047, 2.606, 11.041], [6.723, 7.967, 12.711], [4.735, 9.194, 8.986], [2.064, 7.939, 11.446], [6.748, 2.186, 5.441], [8.198, 10.018, 11.786], [2.865, 2.581, 6.444], [6.34, 3.605, 7.552], [8.898, 7.745, 6.366], [1.711, 3.65, 6.007], [1.023, 4.974, 6.618], [5.766, 0.5, 7.207], [7.598, 4.189, 17.093], [9.407, 2.924, 11.169], [5.43, 6.338, 6.083], [4.28, 2.982, 5.804], [6.38, 4.83, 9.9], [6.027, 9.98, 8.458], [9.657, 0.68, 8.138], [9.4, 5.427, 10.317], [5.428, 6.012, 7.698], [2.886, 7.628, 7.934], [1.308, 4.886, 8.22], [7.499, 3.915, 15.491], [0.692, 7.225, 10.892], [9.919, 5.189, 6.426], [6.868, 10.351, 9.813], [10.217, 4.913, 12.757], [6.574, 5.019, 8.334], [10.076, 2.051, 8.932], [5.82, 3.424, 6.011], [1.446, 3.242, 10.204], [7.864, 8.979, 13.098], [5.019, 5.875, 17.337], [4.147, 0.329, 13.46], [6.456, 7.503, 5.653], [3.368, 7.006, 11.542], [7.698, 4.573, 12.153], [7.07, 8.876, 7.867], [2.623, 4.652, 13.302], [6.282, 4.156, 11.439], [5.119, 4.821, 12.339], [9.232, 4.455, 11.61], [1.073, 1.205, 13.104], [8.288, 9.508, 10.254], [3.097, 2.569, 8.043], [2.08, 8.963, 5.848], [1.762, 10.338, 6.678], [2.645, 7.499, 6.329], [8.332, 1.097, 7.328], [2.472, 10.2, 8.122], [7.482, 9.965, 5.507], [10.321, 6.966, 8.377], [2.432, 8.998, 10.272], [4.007, 6.961, 5.64], [9.918, 6.915, 9.973], [0.734, 1.16, 11.487], [2.395, 1.121, 5.923], [9.436, 10.096, 9.294], [3.614, 4.436, 9.724], [0.201, 0.15, 7.007], [9.241, 6.435, 7.256], [7.943, 5.784, 7.947], [0.182, 2.273, 10.446], [3.154, 8.936, 8.856], [1.786, 8.587, 12.884], [2.352, 3.83, 8.996], [5.884, 4.93, 5.355], [5.646, 4.329, 20.535], [5.648, 7.829, 20.528], [8.174, 0.835, 20.729], [5.925, 4.387, 18.337], [8.171, 7.834, 20.726], [4.39, 0.829, 22.112], [7.201, 0.77, 18.381], [9.639, 4.331, 22.124], [2.92, 7.826, 20.719], [0.397, 6.441, 14.651], [3.839, 8.223, 17.716], [0.399, 0.842, 20.531], [8.67, 4.932, 15.045], [2.054, 5.989, 18.69], [4.391, 4.327, 22.118], [6.21, 0.78, 15.347], [1.032, 4.492, 14.574], [5.679, 2.581, 22.492], [5.308, 1.497, 13.601], [0.395, 4.329, 20.541], [9.64, 7.832, 22.113], [4.301, 5.078, 14.451], [1.788, 7.846, 17.939], [3.24, 2.575, 22.547], [5.983, 4.148, 15.002], [0.134, 1.429, 16.6], [0.431, 9.584, 22.475], [4.346, 7.01, 14.386], [1.808, 9.58, 21.008], [0.397, 7.828, 20.53], [2.924, 0.832, 20.722], [3.241, 9.577, 22.533], [6.977, 2.616, 18.973], [8.723, 8.744, 17.422], [2.313, 4.209, 17.764], [6.93, 6.084, 18.978], [8.49, 6.087, 22.546], [9.643, 0.833, 22.116], [5.65, 0.839, 20.533], [1.804, 2.579, 21.021], [7.814, 2.327, 15.078], [5.679, 9.58, 22.48], [2.872, 4.502, 15.776], [7.056, 6.082, 21.017], [0.544, 0.828, 18.443], [8.171, 4.332, 20.738], [0.554, 4.354, 16.613], [3.241, 6.082, 22.544], [5.718, 7.549, 18.225], [7.058, 9.584, 21.016], [4.467, 10.05, 14.886], [4.15, 3.433, 18.114], [0.562, 8.412, 14.484], [1.655, 2.509, 18.786], [4.388, 7.826, 22.107], [1.803, 6.076, 21.02], [8.492, 9.582, 22.544], [9.437, 0.862, 15.245], [0.43, 6.084, 22.492], [7.055, 2.583, 21.023], [9.776, 9.369, 15.818], [1.895, 8.335, 15.994], [1.61, 9.686, 18.754], [9.247, 10.457, 18.515], [7.06, 7.917, 16.764], [6.917, 9.356, 18.876], [10.095, 7.298, 17.582], [7.86, 0.287, 16.532], [8.492, 2.582, 22.551], [5.679, 6.08, 22.484], [0.431, 2.579, 22.494], [2.92, 4.328, 20.735], [9.084, 6.209, 13.73], [4.955, 3.063, 9.471], [2.661, 0.956, 13.332], [6.219, 0.819, 11.804], [4.263, 1.616, 18.559], [8.63, 7.926, 10.239], [0.192, 10.526, 13.807], [3.854, 8.347, 15.722], [5.545, 0.991, 17.198], [3.339, 5.084, 11.538], [9.42, 5.394, 16.968], [0.523, 2.498, 13.933], [4.817, 7.912, 12.648], [4.677, 9.96, 12.208], [9.196, 8.124, 13.451]]}, "run_times": ["melt and quench of 2 cells with the learned potential PET-MAD, 64 runs (159 atoms): 2,486 to 4,878 s each on 4 vCPUs (AMD EPYC, Intel Xeon).", "r²SCAN relaxation, 127 runs (159 atoms): 87 to 1,360 s each on 16 vCPUs (AMD EPYC, Intel Xeon).", "HSE06 single point, 4 runs (159 atoms): 569 to 758 s each on 16 vCPUs (Intel Xeon)."]}